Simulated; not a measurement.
{"formula": "Na2MgPb", "space_group": "P6_3/mmc", "property": "shifts of the vibrations at Γ with pressure", "method": {"name": "harmonic modes at Γ, from force constants by perturbation theory in r²SCAN, in cells with 2% less and more volume, with the shape and atoms relaxed", "program": "The DFT code, with our own scripts for the modes and their slopes", "known_error": "In our only test on a metal, Sb, the slope was nearly twice the measured one, while in 14 insulators without moments, half of 62 measured slopes, all under 10 cm⁻¹ per GPa, were met within 0.4."}, "notes": ["A Grüneisen parameter is −d ln ν/d ln V, and a slope is that times the frequency over the bulk modulus, both at zero pressure and 0 K.", "Under 50 cm⁻¹ neither a Grüneisen parameter nor a slope counts as a value, since a small error in the forces can change them much.", "In our tests, two codes' Grüneisen parameters differed by up to 0.15 for lines above 170 cm⁻¹, and mostly by up to 0.4 for those from 90 to 150, and none under 90 was compared. For a line near 90 cm⁻¹ that pressure softens fast, they were −5.9 and −4.4.", "In our tests on 20 non-magnetic metals in r²SCAN, 1.5 times the k-points along each axis changed the highest line's Grüneisen parameter by 3% or less in 18, and by 10 and 14% in the other two.", "The k-points can move a metal's low modes far: in our tests a denser mesh raised one by half in one metal, and made a large imaginary one real in another.", "The vibrations are calculated without spin–orbit coupling, which can shift them with such heavy atoms."], "caution": "Some of these results are doubtful; see the notes after them.", "structure": {"cell": {"a": 5.094, "c": 10.13}, "sites": [["Na", "4f", "1/3", "2/3", 0.5803], ["Mg", "2b", 0, 0, 0.25], ["Pb", "2c", "1/3", "2/3", 0.25]], "relaxed_in": "r²SCAN", "starting_structure": "a measured one from the Crystallography Open Database"}, "values": {"highest_mode_slope_cm-1_per_GPa": 12.2, "highest_mode_gruneisen_parameter": 1.19, "least_gruneisen_parameter_of_modes_from_50_cm-1": 0.8, "modes": [{"frequency_cm-1": 38, "symmetry": "E2g", "allowed_in": "Raman", "gruneisen_parameter": null, "slope_cm-1_per_GPa": null, "kinetic_energy_and_motion": "Pb 88%"}, {"frequency_cm-1": 57, "symmetry": "B1g", "allowed_in": "neither Raman nor infrared", "gruneisen_parameter": 1.7, "slope_cm-1_per_GPa": 4.5, "kinetic_energy_and_motion": "Pb 99%"}, {"frequency_cm-1": 88, "symmetry": "B1g", "allowed_in": "neither Raman nor infrared", "gruneisen_parameter": 0.8, "slope_cm-1_per_GPa": 3.4, "kinetic_energy_and_motion": "Mg 78%, Na 22%"}, {"frequency_cm-1": 99, "symmetry": "A2u", "allowed_in": "infrared", "gruneisen_parameter": 0.9, "slope_cm-1_per_GPa": 4.1, "kinetic_energy_and_motion": "Mg 60%, Pb 22%, Na 18%"}, {"frequency_cm-1": 106, "symmetry": "E2u", "allowed_in": "neither Raman nor infrared", "gruneisen_parameter": 1.3, "slope_cm-1_per_GPa": 6.3, "kinetic_energy_and_motion": "Na 100%"}, {"frequency_cm-1": 112, "symmetry": "E1u", "allowed_in": "infrared", "gruneisen_parameter": 1.3, "slope_cm-1_per_GPa": 6.6, "kinetic_energy_and_motion": "Na 80%, Pb 20%"}, {"frequency_cm-1": 130, "symmetry": "A2u", "allowed_in": "infrared", "gruneisen_parameter": 2.0, "slope_cm-1_per_GPa": 12.0, "kinetic_energy_and_motion": "Na 65%, Mg 31%"}, {"frequency_cm-1": 145, "symmetry": "E2g", "allowed_in": "Raman", "gruneisen_parameter": 1.3, "slope_cm-1_per_GPa": 8.7, "kinetic_energy_and_motion": "Na 89%"}, {"frequency_cm-1": 146, "symmetry": "B1g", "allowed_in": "neither Raman nor infrared", "gruneisen_parameter": 1.5, "slope_cm-1_per_GPa": 9.7, "kinetic_energy_and_motion": "Na 78%, Mg 21%"}, {"frequency_cm-1": 147, "symmetry": "E1g", "allowed_in": "Raman", "gruneisen_parameter": 1.2, "slope_cm-1_per_GPa": 7.8, "kinetic_energy_and_motion": "Na 100%"}, {"frequency_cm-1": 168, "symmetry": "A1g", "allowed_in": "Raman", "gruneisen_parameter": 1.5, "slope_cm-1_per_GPa": 11.4, "kinetic_energy_and_motion": "Na 100%"}, {"frequency_cm-1": 168, "symmetry": "B2u", "allowed_in": "neither Raman nor infrared", "gruneisen_parameter": 1.8, "slope_cm-1_per_GPa": 13.8, "kinetic_energy_and_motion": "Na 100%"}, {"frequency_cm-1": 223, "symmetry": "E1u", "allowed_in": "infrared", "gruneisen_parameter": 1.22, "slope_cm-1_per_GPa": 12.4, "kinetic_energy_and_motion": "Mg 91%"}, {"frequency_cm-1": 225, "symmetry": "E2g", "allowed_in": "Raman", "gruneisen_parameter": 1.19, "slope_cm-1_per_GPa": 12.2, "kinetic_energy_and_motion": "Mg 88%"}], "bulk_modulus_GPa": 22, "percent_change_of_axes_for_1_percent_of_volume": {"a": 0.25, "c": 0.51}}, "ground_state": {"method": "r²SCAN", "program": "dft", "energy_above_hull_meV_per_atom": 0, "magnetic_order": "none"}, "notes_on_the_results": {"notes": ["If it's really a metal, free electrons largely hide the infrared lines.", "A separate calculation of its harmonic spectrum, by frozen waves, found no imaginary mode at its own wavevectors.", "The remaining notes are on the crystal's structure and ground state.", "An estimate puts this formula's other structure higher. It rests on a stored DFT result in the DFT code's r²SCAN+rVV10, shifted by a fit to the scale of the DFT code's r²SCAN. Only the shift depends on a structure that a learned potential relaxed.", "The ground state's bands, in r²SCAN, touch or overlap only slightly, and that functional can close a real gap."]}, "run_times": {"this_property": ["r²SCAN relaxation in a fixed cell, 5 runs (8 atoms, 500 k-points): from 6 s to 9 s (both of those: 1 step) on 16 vCPUs (Intel Xeon), summing to 38 s.", "r²SCAN DFPT Γ-point phonons with their ground state, 3 runs (8 atoms, 500 k-points): 5.1 to 6.5 min each on 16 vCPUs (Intel Xeon), summing to 17 min.", "Together these used 4.7 vCPU-hours."]}}